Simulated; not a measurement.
{"formula": "RhCu7", "space_group": "Fm-3m", "property": "relaxed structure and formation energy", "method": {"name": "r²SCAN", "program": "dft", "known_error": "On alloys and other crystals with few anions or none in our tests, it missed measured formation enthalpies by 0.05 eV per atom and volumes by 1.5% on average. Its competing phases and elements may have used one too. Put on one zero, their energies agreed within 0.13 meV per atom in nine of ten, but about one magnetic run in fifty ended in another state."}, "notes": ["A learned potential took the relaxation's first steps, and DFT finished it. No distortion of lower symmetry was looked for, except any that an order of spins or orbitals brings, so the crystal may be unstable against one.", "The hull is built from a list of measured and predicted phases of these elements, in the same method. Most of those were relaxed by a learned potential and then loosely by DFT, which in a few left the potential's cell as it was.", "In our tests the cohesive energies of 22 transition metals missed by 0.4 eV per atom on average, and a compound carries its elements' errors in proportion.", "The states at the Fermi level are averaged over about 0.1 eV.", "A label such as Cu1 counts that element's sites, in the structure's order.", "The formation energy is relative to fcc Rh and fcc Cu.", "Our list of phases has no other structure of this formula, so none was compared."], "values": {"formation_energy_eV_per_atom": 0.002, "energy_above_hull_meV_per_atom": 2, "cohesive_energy_eV_per_atom": 4.09, "band_gap_eV": 0.0, "states_at_fermi_level_per_eV_per_atom": 0.46, "unenhanced_sommerfeld_coefficient_mJ_per_K2_per_mol_of_atoms": 1.08, "density_g_per_cm3": 9.62, "volume_Å3_per_atom": 11.82, "magnetic_order": "none", "dimensions_of_bonding": 3, "is_polar": false, "nearest_neighbours_Å": {"Cu–Cu": 2.56, "Rh–Cu": 2.56}, "neighbours": {"Rh": "12 Cu at 2.56 Å [cuboctahedron]", "Cu1": "12 Cu at 2.56 Å [cuboctahedron]", "Cu2": "2 Rh at 2.56 Å and 10 Cu at 2.56 Å [cuboctahedron]"}, "lowest_mixture_of_other_formulas": [{"formula": "Cu", "share_of_atoms": 0.875}, {"formula": "Rh", "share_of_atoms": 0.125}], "energy_above_that_mixture_meV_per_atom": 2}, "structure": {"cell": {"a": 7.232}, "sites": [["Rh", "4a", 0, 0, 0], ["Cu", "4b", 0.5, 0.5, 0.5], ["Cu", "24d", 0, 0.25, 0.25]], "relaxed_in": "r²SCAN", "before_relaxation": {"source": "a calculated one from the Alexandria database", "space_group": "Fm-3m", "cell": {"a": 7.33}, "sites": [["Rh", "4a", 0, 0, 0], ["Cu", "4b", 0.5, 0.5, 0.5], ["Cu", "24d", 0, 0.25, 0.25]]}}, "notes_on_the_results": {"notes": ["The relaxed crystal is itself among the listed phases, one from Alexandria.", "No lower state came from starting with parallel or opposed spins."]}, "run_times": {"relaxation_and_ground_state": ["The learned potential PET-MAD, first guess at the structure, which DFT may not use (8 atoms): 15 s on 4 vCPUs (AMD EPYC).", "r²SCAN single point, 9 runs: from 6 s (8 atoms, 432 k-points, light settings) to 25 s (16 atoms, 216 k-points, spin-polarised, light settings) on 4 vCPUs (AMD EPYC), summing to 92 s.", "r²SCAN single point (16 atoms, 256 k-points, spin-polarised, light settings): 11 s on 16 vCPUs (AMD EPYC).", "r²SCAN relaxation (8 atoms, 432 k-points, 4 steps): 9 s on 4 vCPUs (AMD EPYC).", "r²SCAN single point with band energies (8 atoms, 8×8×8 k-mesh, bands at 96 k-points): 14 s on 4 vCPUs (AMD EPYC).", "Together these used 12 vCPU-minutes."]}}